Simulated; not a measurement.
{"formula": "Sr4Al6PoO12", "space_group": "I-43m", "property": "electric field gradients and quadrupole couplings", "method": {"name": "r²SCAN", "program": "dft", "known_error": "In our tests on 74 crystals, 83 quadrupole couplings of various elements lay typically 10% from the measured ones, and within 25% four times in five, though small ones can be far off."}, "notes": ["The gradients are for atoms at rest. Vzz is the tensor's principal value of largest size. A coupling is the size of eQVzz/h, for the isotope's tabulated quadrupole moment Q (Stone, IAEA, INDC(NDS)-0833, 2021).", "Spin–orbit coupling is left out, which can move the gradients at and beside Po. In our tests it moved some heavy elements' by next to nothing, and Bi's in Bi₂Se₃ by over half.", "The remaining notes are on the crystal's structure and ground state.", "Nearly all the compounds of Po from which the hull is built are copies of like elements' compounds, so a missing competing phase is likelier than usual.", "Without spin–orbit coupling, the gap in r²SCAN of a compound of Pb, Bi or Po can be far wider than the real one, as it is in PbTe and Bi₂Te₃.", "With spin–orbit coupling a gap in r²SCAN is usually too narrow, so it needn't be nearer the real one than the gap without."], "structure": {"cell": {"a": 9.418}, "sites": [["Sr", "8c", 0.2143, 0.2143, 0.2143], ["Al", "12d", 0.25, 0.5, 0], ["Po", "2a", 0, 0, 0], ["O", "24g", 0.1575, 0.1575, 0.4708]], "relaxed_in": "r²SCAN", "starting_structure": "a guess, made by putting other elements into another crystal's structure, with its cell estimated from like compounds, by learned potentials and a fit to DFT's volumes"}, "values": {"sites": {"Sr": {"Vzz_1e21_V_per_m2": 8.38, "asymmetry": 0.0, "isotope": "87Sr", "quadrupole_coupling_size_MHz": 61.8, "highest_NQR_line_MHz": 10.3}, "Al": {"Vzz_1e21_V_per_m2": 1.52, "asymmetry": 0.0, "Vzz_axis": "along ⟨100⟩", "isotope": "27Al", "quadrupole_coupling_size_MHz": 5.38, "highest_NQR_line_MHz": 1.61}, "Po": {"Vzz_1e21_V_per_m2": 0.0}, "O": {"Vzz_1e21_V_per_m2": 2.2, "asymmetry": 0.78, "isotope": "17O", "quadrupole_coupling_size_MHz": 1.36, "highest_NQR_line_MHz": 0.373}}}, "ground_state": {"method": "r²SCAN", "program": "dft", "energy_above_hull_meV_per_atom": 0, "magnetic_order": "none"}, "notes_on_the_results": {"notes": ["Among the atoms of Al, Vzz lies along 3 different directions.", "By Löwdin's projections, Al's p orbital along the axis of Vzz holds 0.37 electrons, and the two across it 0.42 each on average. These counts move charge from anions to cations, so they compare only between sites with like neighbours, and to about 0.03 electron. In our tests an imbalance of under 0.2 electron followed the gradient poorly."]}, "run_times": {"this_property": ["r²SCAN single point with electric field gradients (23 atoms, 5×5×5 k-mesh): 15 s on 4 vCPUs (Intel Xeon).", "r²SCAN single point (23 atoms, 5×5×5 k-mesh): 37 s on 4 vCPUs (Intel Xeon).", "Together these used 3.5 vCPU-minutes."]}}